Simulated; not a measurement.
{"formula": "C12H16F4O4", "space_group": "P-1", "property": "spin–orbit splittings at the band edges", "method": {"name": "r²SCAN with spin–orbit coupling", "program": "dft", "known_error": "In our tests on 11 semiconductors with no atom heavier than tellurium, r²SCAN's split-off energies were typically 5% under the measured ones (in Carrier and Wei, arXiv:cond-mat/0403409), while its gaps are usually too narrow, and its spin splittings have had only one test against measurement (Sakano et al., arXiv:1205.3005)."}, "notes": ["The bands, and so the gap, were made self-consistent with spin–orbit coupling, with no atom moved.", "The crystal has an inversion, which with time reversal keeps every level twofold, so no band's spins are split.", "Coordinates of k are in the reciprocal axes of the conventional cell.", "The remaining notes are on the crystal's structure and ground state.", "In a crystal of molecules, the gap in r²SCAN+rVV10 was typically 35 to 45% narrower than by G₀W₀ in our tests."], "values": {"r²SCAN_gap_without_the_coupling_eV": 5.45, "r²SCAN_gap_with_the_coupling_eV": 5.45, "valence_top_at": "near k = (0.38, −0.42, 0.08)", "conduction_bottom_at": "zone-boundary point k = (0, 0.5, 0)", "valence_spin_splitting_meV": 0, "valence_spin_splitting_coefficient_α_eV_Å": 0, "conduction_spin_splitting_meV": 0, "conduction_spin_splitting_coefficient_α_eV_Å": 0}, "structure": {"cell": {"a": 5.757, "b": 6.029, "c": 9.369, "alpha": 96.46, "beta": 101.67, "gamma": 108.11}, "sites": [["C", "2i", 0.002, 0.4233, 0.1458], ["C", "2i", 0.0977, 0.7697, 0.7673], ["C", "2i", 0.1171, 0.3215, 0.0313], ["C", "2i", 0.2099, 0.4973, 0.9331], ["C", "2i", 0.2, 0.6305, 0.2616], ["C", "2i", 0.3987, 0.2424, 0.5709], ["H", "2i", 0.0295, 0.838, 0.0379], ["H", "2i", 0.0404, 0.1507, 0.2789], ["H", "2i", 0.271, 0.2679, 0.0871], ["H", "2i", 0.2861, 0.4172, 0.8519], ["H", "2i", 0.2327, 0.295, 0.5603], ["H", "2i", 0.3617, 0.6555, 1.0006], ["H", "2i", 0.3625, 0.0678, 0.6002], ["H", "2i", 0.4615, 0.2419, 0.4689], ["O", "2i", 0.1699, 0.8135, 0.3057], ["O", "2i", 0.4082, 0.5801, 0.3115], ["F", "2i", 0.1778, 0.6785, 0.6527], ["F", "2i", 0.305, 0.9489, 0.8558]], "relaxed_in": "r²SCAN+rVV10", "starting_structure": "a measured one from the Crystallography Open Database"}, "ground_state": {"method": "r²SCAN+rVV10", "program": "dft", "energy_above_hull_meV_per_atom": 214, "magnetic_order": "none"}, "notes_on_the_results": {"notes": ["Without the coupling, neither edge is a threefold level that lies clear of the other bands, so no split-off energy is given.", "The remaining notes are on the crystal's structure and ground state.", "Its volume ends 10% smaller than in the measured structure from which it began. The calculation leaves out thermal and zero-point expansion."]}, "run_times": {"this_property": ["r²SCAN single point, 2 runs (36 atoms): 6 s (40 k-points) and 14 s (144 k-points) on 16 vCPUs (AMD EPYC).", "r²SCAN single point with band energies, 3 runs (36 atoms, 40 k-points): from 7 s (bands at 30 k-points) to 17 s (bands at 146 k-points) on 16 vCPUs (AMD EPYC), summing to 34 s.", "r²SCAN+SOC single point with band energies (36 atoms, 40 k-points, with a search for the band edges over many further k-points): 17 s on 16 vCPUs (AMD EPYC).", "Together these used 19 vCPU-minutes."]}}